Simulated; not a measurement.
{"formula": "Gd2CuO4", "space_group": "I4/mmm", "property": "vacancy", "of": {"defect": "O vacancy", "charge": 0}, "method": {"name": "r²SCAN supercell, relaxed in a fixed cell", "program": "dft", "known_error": "In 25 pure metals the vacancy's energy was 0.3 eV from the measured one on average and up to 1.1 eV off, and O's in twelve oxides 0.8 eV and up to 1.9; no alloy or metallic compound was checked, and of magnetic compounds only two oxides, whose O vacancies were 0.3 and 0.9 eV too high."}, "notes": ["Those differ slightly, which adds to the error of any difference between the runs, and can by itself fail a check.", "Only the neutral defect was calculated, though in a crystal with a gap a charged one may cost less.", "An element's sites are numbered in the order in which the structure lists them.", "The remaining notes are on the crystal's structure and ground state.", "r²SCAN can choose the wrong magnetic order, or give one to a crystal that really has none."], "caution": "The crystal's structure or ground state is in some doubt; see the notes after the results.", "values": {"formation_energy_with_its_atom_put_in_its_element_eV": null, "element_as": null, "change_of_net_moment_muB": null}, "structure": {"cell": {"a": 3.88, "c": 11.863}, "sites": [["Gd", "4e", 0, 0, 0.35], ["Cu", "2a", 0, 0, 0], ["O", "4c", 0, 0.5, 0], ["O", "4d", 0, 0.5, 0.25]], "relaxed_in": "r²SCAN", "starting_structure": "a calculated one from the Materials Project"}, "ground_state": {"method": "r²SCAN", "program": "dft", "energy_above_hull_meV_per_atom": 3, "magnetic_order": "antiferromagnetic"}, "notes_on_the_results": {"notes": ["Its energy isn't settled. With the atom put back, the supercell doesn't return to the crystal's state, but stays 0.36 eV above it. The electrons or holes that it frees crowd the bands of so small a supercell, which can make its energy far too high. In a supercell of 84 atoms that repeats every 11.0 Å, the calculation gave 0.83 eV for the vacancy on O2, against O₂ molecules. That is after 1.38 eV was taken off, by an estimate, for electrons or holes that crowd the bands. A lone vacancy's energy in this crystal may be very different, so nothing here counts as a value. A learned potential (PET-OMat) finds the crystal itself ready to distort, which may be its own error, so DFT started from the undistorted crystal. Other minima weren't looked for, and one may be lower.", "The remaining notes are on the crystal's structure and ground state.", "Without a U, the gap in r²SCAN of a compound with moments on an open d shell can be several times too narrow."]}, "run_times": {"this_property": ["The learned potential PET-OMat, relaxations of a supercell with a vacancy (83 atoms, 2 defect positions): 48 s on 16 vCPUs (AMD EPYC).", "r²SCAN relaxation in a fixed cell, 2 runs (83 atoms, 16 k-points, spin-polarised): 3.5 min (6 steps) and 4.0 min (7 steps) on 16 vCPUs (AMD EPYC).", "r²SCAN single point, 3 runs (spin-polarised): from 13 s (14 atoms, 288 k-points) to 4.5 min (83 atoms, 48 k-points) on 16 vCPUs (AMD EPYC), summing to 6.5 min.", "r²SCAN single point (14 atoms, 96 k-points, spin-polarised): 10 s on 4 vCPUs (AMD EPYC).", "r²SCAN relaxation in a fixed cell (84 atoms, 16 k-points, spin-polarised, 4 steps): 39 min on 16 vCPUs (AMD EPYC).", "Together these used 14 vCPU-hours.", "Its runs, timed or not, include those on the perfect crystal, but not any shared ones behind its element's energy."]}}